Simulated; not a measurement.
{"formula": "Co2IrGa3", "space_group": "P4/mmm", "property": "magnetocrystalline anisotropy and orbital moments", "method": {"name": "r²SCAN with spin–orbit coupling, in the projected form, by second variation, summed by tetrahedra", "program": "dft", "known_error": "On 20 ferromagnetic metals in our tests, given their measured structures and orders, it had the measured easy direction for 16 and the anisotropy constant within a factor of two for 10, but another order can reverse its sign. r²SCAN has no unique form for spins that can tilt. On 60 random magnets with small cells, in the DFT code but with smearing, older PAW data and coarser k-meshes, the spin–orbit part in its multicollinear form, which we trust less, differed from the projected form's by a median of 21%, and had the other sign for 6. In the projected form, second variation came within 10% of self-consistent runs for 56 of the 58 of those that had both."}, "notes": ["In the calculated order, spins are opposed in all of the Co–Co pairs at 2.75 Å and in none at 2.94 Å. The real crystal's pattern can be another.", "With so heavy an element, second variation can be a third off a self-consistent result.", "The anisotropy is for 0 K, and includes the dipolar energy. We haven't tested the orbital moments against measurements.", "The remaining notes are on the crystal's structure and ground state.", "r²SCAN puts the magnetic metals Cr, Fe and Co too low in energy beside many of their compounds, so one that has been made can seem unstable, most of all where that element is among its competing phases.", "r²SCAN can give a metal moments that are too large, or that the real one lacks, and can choose the wrong order."], "values": {"anisotropy_constant_MJ_per_m3": 0.46, "anisotropy_energy_meV_per_magnetic_atom": 0.11, "easy_axis": "c", "direction_is_clear_of_the_k_point_error": true, "orbital_moments_μB": {"spins along c": {"Co": 0.028}, "spins along a": {"Co": 0.031}}}, "structure": {"cell": {"a": 2.944, "c": 8.591}, "sites": [["Co", "2g", 0, 0, 0.3399], ["Ir", "1a", 0, 0, 0], ["Ga", "1d", 0.5, 0.5, 0.5], ["Ga", "2h", 0.5, 0.5, 0.1827]], "relaxed_in": "r²SCAN", "starting_structure": "a calculated one from the Alexandria database"}, "ground_state": {"method": "r²SCAN", "program": "dft", "energy_above_hull_meV_per_atom": 40, "magnetic_order": "antiferromagnetic"}, "notes_on_the_results": {"notes": ["Spin–orbit coupling is added to the collinear state by second variation. In r²SCAN the spin moments within atomic spheres are Co ±0.79 μB.", "The easy axis is c. Spins at right angles to it, along a, cost 0.108 meV per magnetic atom more, so K = 0.46 MJ/m³, to within about 0.07 from the k-points and how they are summed.", "In meV per magnetic atom, the energy along a less that along c is made of +0.112 from spin–orbit coupling in second variation with smearing, +0.002 from removing the smearing and −0.007 from the dipolar fields between the atoms (without a sample's shape). Half the change in each element's spin–orbit energy is Co +0.025, Ir +0.065, Ga +0.004. That splits what two elements cause together equally between them, and would add up to the first part if second order were exact.", "Orbital moments are means over a site's atoms, projected on orthogonalised (Löwdin) atomic orbitals, in second variation, and positive where parallel to the atom's spin.", "The dipolar part is summed over the spin density of the run without spin–orbit coupling. It leaves out each atom's field on itself, taking an atom to be all the points that lie nearest to it. With touching spheres as the atoms, it would be −0.006 meV per magnetic atom, in place of −0.007.", "In its projected form, r²SCAN sees the spin density only along the direction that is being tested, so a tilt of the spins away from that direction has no exchange field.", "The finest k-mesh has 13,122 points. The directions' energies are summed on it by tetrahedra, which have no smearing but converge more slowly with the k-mesh. The density, the spin and orbital moments and the elements' shares have a Gaussian smearing of 0.1 eV. The PAW data and the cutoff, of 627 eV, are the defaults of the DFT code."]}, "run_times": {"this_property": ["r²SCAN single point (6 atoms, 486 k-points, spin-polarised): 42 s on 4 vCPUs (Intel Xeon).", "NumPy and SciPy, dipolar sum over the spin density: 5 s on 4 vCPUs (Intel Xeon).", "r²SCAN single point with force-theorem magnetic anisotropy, continued from the converged state, 2 runs (6 atoms, 486 k-points, spin-polarised): 5.7 min (3,888-point k-mesh for the non-self-consistent bands) and 13 min (13,122-point k-mesh for the non-self-consistent bands) on 4 vCPUs (Intel Xeon).", "Together these used 77 vCPU-minutes."]}}